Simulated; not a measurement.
{"formula": "Pt3Bi2Sb2", "space_group": "P2_1/c", "property": "plasma frequency and Fermi velocity", "method": {"name": "r²SCAN", "program": "The DFT code and BoltzTraP2 26.3.1", "known_error": "In our tests on 28 metals, its plasma frequencies missed the measured ones by 13% in the median and were mostly too high, most of all in the magnets Fe and FeSn, at 1.7 and 2.6 times the measured."}, "notes": ["BoltzTraP2 interpolated the bands from 3598 irreducible k-points. The sums over the Fermi surface are at 300 K, without spin–orbit coupling. The plasma frequency is Drude's, unscreened. All electrons are taken to have one mean free path λ, which isn't calculated. Correlations that make electrons heavier are left out."], "values": {"plasma_frequency_eV": 3.38, "rms_fermi_velocity_1e5_m_per_s": 4.98, "resistivity_times_mean_free_path_1e-16_ohm_m2": 23.1, "lowest_plasma_frequency_eV": 3.11, "highest_plasma_frequency_eV": 3.57, "resistivity_times_mean_free_path_along_best_axis_1e-16_ohm_m2": 21.3, "resistivity_times_mean_free_path_along_worst_axis_1e-16_ohm_m2": 26.9}, "structure": {"cell": {"a": 6.821, "b": 7.253, "c": 7.078, "beta": 106.95}, "sites": [["Pt", "2a", 0, 0, 0], ["Pt", "4e", 0.2774, 0.0309, 0.7437], ["Bi", "4e", 0.1385, 0.6594, 0.8828], ["Sb", "4e", 0.3714, 0.1539, 0.1192]], "relaxed_in": "r²SCAN", "starting_structure": "a calculated one from the Alexandria database"}, "ground_state": {"method": "r²SCAN", "program": "dft", "energy_above_hull_meV_per_atom": 61, "magnetic_order": "none"}, "notes_on_the_results": {"notes": ["The plasma frequency is 3.57 eV along b, 3.44 at 10° from the normal to the ab plane and 3.11 at 10° from a, with a root mean square of 3.38. On their own k-mesh, these sums have 0.42 states per eV and atom at the Fermi level.", "The resistivity times λ is 21.3 × 10⁻¹⁶ Ω m² along b, 22.0 at 10° from the normal to the ab plane and 26.9 at 10° from a, with a harmonic mean of 23.1."]}, "run_times": {"this_property": ["r²SCAN single point with band energies, 13 runs (14 atoms, 144 k-points): from 16 s (bands at 75 k-points) to 93 s (bands at 655 k-points) on 16 vCPUs, summing to 11 min.", "BoltzTraP2, band interpolation and Boltzmann transport, 4 runs (14 atoms, 8 bands): from 3 s (75 irreducible k-points) to 10 s (1,310 irreducible k-points) on 4 vCPUs (Intel Xeon), summing to 22 s.", "BoltzTraP2, band interpolation and Boltzmann transport (14 atoms, 8 bands, 3,598 irreducible k-points): 28 s on 32 vCPUs (AMD EPYC).", "Together these used 3.1 vCPU-hours."]}}